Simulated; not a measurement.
{"step": "AlH(CH3)2* → Al(CH3)2* + H*", "covered_by": "Cl*, 14 in the cell, or 9.6 a nm²", "face": "θ-CuAl₂(001)", "about": "Part of a network of reactions for the thermal atomic layer deposition of CuAl2 on itself. The slab was cut from the crystal at rev-vdW-DF2's lattice (a = 6.044, c = 4.870 Å), and is 7.1 Å thick, with its lowest 55% of atoms held and Al outermost. In rev-vdW-DF2 it had the lowest surface energy of 29 endings of 9 low-index faces that aren't polar, each in its smallest cell, at chemical potentials midway between those of the film's equilibria with its two neighbouring solids. In rev-vdW-DF2's tests of this slab with Cl, CO and an adatom, a finer k-mesh than the energies' moved an energy of adsorption by up to 0.07 eV (5.8%), a wider cell (where the site was the same) by 0.02 eV (1.8%), and more held layers by 0.10 eV (8.0%), where the percentages are of those energies' mean size. The film is taken to be this form of the crystal, though it may grow in another, or be amorphous.", "method": "Plane-wave PAW DFT in our DFT code. rev-vdW-DF2 made the structures and vibrations, from starts that learned potentials proposed, and r²SCAN+rVV10, optB88-vdW and RPBE are single points on those structures. optB88-vdW is close kin to rev-vdW-DF2, so their agreement shows little. RPBE has no dispersion, so it binds large fragments too weakly, to the slab and to each other. A star marks what is adsorbed. Energies are electronic, with no zero-point energy unless they say so. PET-MAD ran with D3 dispersion. The slab is Al64Cu24, with its lowest 48 atoms held, in a cell of 1.46 nm² by 27.5 Å, with a dipole correction. Its k-mesh is 3×3 for structures and 3×3 for energies, which are extrapolated from a Gaussian smearing of 0.2 eV. Each energy had a search for lower electronic states. rev-vdW-DF2's also tested for a magnet, and the other methods have spin only where it found one. In a bond or a structure the slab's atoms are marked (s) and the layer's (l), and z is from the slab's highest atom under the layer alone. Atoms count as bonded within 1.22 times the sum of their covalent radii plus 0.1 Å, and hollows of different stacking aren't told apart. Wavenumbers are with the slab held still, so by the reduced mass the stretch of a bond to one of its atoms is too low, by up to about half where that atom is much the lighter. The layer is held still too, so the stretch of a heavy atom's bond to one of its light atoms can be several times too low. The layer's copies are spectators, and whatever the equation names is added to them. Every structure has that same count, which stay whole on the slab but are arranged anew, and its energy is taken against the layer alone, as its own search arranged it, which needn't be the lowest way. What is added can squeeze the spectators into the rest of a small cell, which can cost more than on a wide face at this coverage. Only a metal atom that is added, bare or in a complex, may bond to spectators, and not if one of its ligands is their like. Any other bond to one counts as another species, and so as another step. Whether such a layer would form, or last at a process's temperature, isn't tested here. Each reactant and product is at its lowest found, in a cell of its own with the whole layer. But AlH(CH3)2* was sought by landing the free molecule, so a lower form may lie behind a barrier. A path may pass through such a form, and the values still count from the given one.", "the_layer_alone_in_rev-vdW-DF2": {"copies_by_their_bonds": {"Cl to 2 Al": 8, "Cl to 1 Al": 5, "Cl to 3 Al": 1}, "it_rebuilds_the_face": "It moves atoms of the slab by up to about 1.7 Å."}, "search": "The learned potential PET-MAD began 18 scans and 40 guesses with the bonds half made, tried tops in 96 further arrangements of the spectators, and refined the lowest. DFT tried 3 of its lowest paths, and a lower one may exist. Moves between sites, of the spectators too, are taken to be faster than the step.", "known_errors": ["Against 15 barriers of small molecules on Ru, Rh, Ir and NiAl, derived from measurements (three are those of functionals that match molecular beams, one of them RPBE), the mean absolute error was 0.41 eV (46% of the mean size) in rev-vdW-DF2, 0.50 (55%) in r²SCAN+rVV10, 0.35 (39%) in optB88-vdW and 0.16 (18%) in RPBE. On average rev-vdW-DF2 put the 7 from the gas 0.56 eV (77%) too low, the 5 splittings on the surface 0.29 eV (31%) too low and the 3 recombinations 0.28 eV (22%) too high. In rev-vdW-DF2, 29 differences between them of over 0.2 eV (0.87 on average) were 58% off, and 86% had the right sign. So rev-vdW-DF2 missed our pass mark (0.2 eV and 25%, with differences under 50% off and 85% right in sign). RPBE met it. Trends between faces are barely tested. No measured case had a halogen, a precursor or a large ligand, or was on Mo or a silicide.", "In all 26 whole reactions that were checked against tabulated enthalpies (of metal halides, carbonyls and RuO₄), all four methods put the way from the gaseous precursor to the film too far uphill, by a mean 1.6 to 1.9 eV a molecule (47% to 57% of the mean size). Their spread doesn't show this error, and how it's shared among the steps is unknown.", "That check is of clean faces. Among spectators only two values were checked, water's binding among O on Ru and CO's barrier to burning among O on Rh (with 0.44 of a layer, against the measured 0.5), and the mean absolute error was 0.18 eV (20% of the mean size) in rev-vdW-DF2, 0.33 (37%) in r²SCAN+rVV10, 0.18 (21%) in optB88-vdW and 0.27 (30%) in RPBE. These are too few for a pass.", "A lower arrangement may exist. A fragment that is no step's reactant has seldom had such a start.", "Of 161 random states and tops on covered faces, a search twice as long from another seed found one lower by over 0.1 eV for 29 (18%), by 1.12 eV at most, and only a higher one for 25. It found one for 1 of the 2 that had none.", "In 14 random cases with no spin in the narrower cells, VASP's r²SCAN+rVV10 gave the saddles' heights over their two ends within 0.008 eV of this program's on average (1.0% of their mean size), and 0.04 eV at worst."], "outcome": "The top is a saddle that was converged on DFT's forces, with a negative curvature along its mode. DFT relaxations from its two sides gave the structures before and after it. Those could stop at 0.05 eV/Å, so either may be a shelf and no true minimum.", "top_above_the_reactants_eV": {"covered": {"rev-vdW-DF2": 0.25, "r²SCAN+rVV10": 0.26, "optB88-vdW": 0.28, "RPBE": 0.24, "range": "0.04 eV, 16% of their mean size (0.03 eV without RPBE)"}, "clean": {"rev-vdW-DF2": 0.45, "r²SCAN+rVV10": 0.61, "optB88-vdW": 0.43, "RPBE": 0.4}}, "top_above_the_free_molecule_eV": {"covered": {"r²SCAN+rVV10": -1.11, "optB88-vdW": -1.22, "signs": "agree"}, "clean": {"rev-vdW-DF2": -1.08, "r²SCAN+rVV10": -1.1, "optB88-vdW": -1.13, "RPBE": -0.57}}, "top_above_the_products_eV": {"covered": {"rev-vdW-DF2": 0.77, "r²SCAN+rVV10": 0.64, "optB88-vdW": 0.63, "RPBE": 1.01, "range": "0.38 eV, 50% of their mean size (0.14 eV without RPBE)"}, "clean": {"rev-vdW-DF2": 0.02, "r²SCAN+rVV10": 0.18, "optB88-vdW": -0.04, "RPBE": -0.1}}, "reaction_energy_eV": {"covered": {"rev-vdW-DF2": -0.51, "r²SCAN+rVV10": -0.38, "optB88-vdW": -0.34, "RPBE": -0.77, "range": "0.43 eV, 86% of their mean size (0.17 eV without RPBE)", "signs": "agree"}, "clean": {"rev-vdW-DF2": 0.43, "r²SCAN+rVV10": 0.43, "optB88-vdW": 0.48, "RPBE": 0.51}}, "rise_of_the_top_from_the_clean_face_eV": {"r²SCAN+rVV10": -0.01, "optB88-vdW": -0.08, "RPBE": 0.44, "signs": "differ"}, "rates": {"about": "By transition-state theory, at kT/h over the highest in free energy of the top and the two sides, with no tunnelling, diffusion or count of equivalent paths. Where two fragments meet, a constant is per site, and is to be multiplied by both coverages. The adsorbate's atoms vibrate harmonically on a rigid slab, with imaginary modes and those under 50 cm⁻¹ raised to that, which understates the entropy of what is loosely bound. They leave out the layer's own vibrations and the entropy of its arrangements.", "°C": [200, 300, 400], "forward": {"rev-vdW-DF2_zero_point_change_to_the_top_eV": -0.02, "rev-vdW-DF2_prefactor_over_the_top_at_300_°C_per_s": "1.7e+12", "log10_rate_constant_per_s": {"rev-vdW-DF2": [9.7, 10.2, 10.5], "r²SCAN+rVV10": [9.7, 10.1, 10.5], "optB88-vdW": [9.4, 9.9, 10.2], "RPBE": [9.9, 10.3, 10.6], "range": [0.5, 0.4, 0.4], "range_without_RPBE": [0.3, 0.3, 0.3]}}, "backward": {"rev-vdW-DF2_zero_point_change_to_the_top_eV": -0.02, "rev-vdW-DF2_prefactor_over_the_top_at_300_°C_per_s": "2.0e+12", "log10_rate_constant_per_s": {"rev-vdW-DF2": [4.3, 5.7, 6.7], "r²SCAN+rVV10": [5.7, 6.9, 7.7], "optB88-vdW": [5.8, 7.0, 7.8], "RPBE": [1.7, 3.6, 4.9], "range": [4.1, 3.4, 2.9], "range_without_RPBE": [1.5, 1.3, 1.1]}}, "from_the_gas": {"about": "Of an ideal gas that is trapped at every collision, and then either leaves or takes this step, on 15 sites a nm². It assumes a free way to where the path begins, which may be a ready hole in the layer, so the real chance may be orders of magnitude lower.", "collisions_per_site_and_s_at_10_Pa": [11000.0, 9600.0, 8900.0], "log10_chance_per_collision_if_the_way_in_is_free": {"rev-vdW-DF2": [0.0, 0.0, 0.0], "r²SCAN+rVV10": [0.0, 0.0, 0.0], "optB88-vdW": [0.0, 0.0, 0.0], "RPBE": [-5.0, -5.0, -5.0], "range": [5.0, 5.0, 5.0], "range_without_RPBE": [0.0, 0.0, 0.0]}}}, "in_rev-vdW-DF2": {"apart": {"AlH(CH3)2*": "H to 1 Al; Al to a spectator's Cl", "Al(CH3)2*": "it lies clear of the slab; Al to a spectator's Cl (×2)", "H*": "H to 3 Al"}, "along_the_path": {"before": {"eV_against_the_top_on_the_structures_mesh": -0.25, "parting_Al1–H10_Å": 1.77, "bonded": "H to 1 Al; Al to a spectator's Cl"}, "top": {"eV_against_the_top_on_the_structures_mesh": 0.0, "parting_Al1–H10_Å": 2.16, "bonded": "H to 1 Al; Al to a spectator's Cl (×2)"}, "after": {"eV_against_the_top_on_the_structures_mesh": -0.49, "parting_Al1–H10_Å": 3.54, "bonded": "H to 2 Al; Al to a spectator's Cl (×2)"}}, "at_the_top": {"bonds_to_the_slab_Å": {"H10–Al(s)": [1.64]}, "own_bonds_Å": {"Al1–C2": 1.96, "Al1–C6": 1.96}, "bader_charge_e": 0.15, "bader_charges_e": {"Al1": 2.24, "C2": -0.71, "C6": -0.7}, "work_function_eV": {"the_layer_alone": 5.3, "with_it": 5.06}, "wavenumbers_cm-1": "67i 82 94 120 129 144 155 188 224 501 566 591 608 679 683 688 727 1169 1185 1391 1394 1401 1407 1606 2922 2928 2990 2998 3020 3047", "to_the_nearest_spectators_Å": ["Al1–Cl(l) 2.34", "Al1–Cl(l) 2.62", "H7–Cl(l) 2.76"], "structure_Å": "Al1 0.00 0.00 2.77; C2 -0.94 -1.04 4.14; H3 -0.42 -1.99 4.34; H4 -1.97 -1.28 3.85; H5 -0.96 -0.47 5.08; C6 1.36 1.28 3.38; H7 1.67 2.00 2.61; H8 0.93 1.85 4.23; H9 2.25 0.76 3.75; H10 1.53 -0.24 1.26; Al(s) 2.60 -0.82 0.17; Cl(l) -1.49 1.29 1.50; Cl(l) -0.78 -1.91 1.17; Cl(l) 3.35 2.62 0.51"}}, "notes": ["AlH(CH3)2* is bound differently on the clean face (Al to 3 Al; H to 1 Al), so the two faces' values are of unlike states.", "Al(CH3)2* is bound differently on the clean face (Al to 4 Al and 1 Cu; C to 1 Al), so the two faces' values are of unlike states.", "The two faces' tops are bound in unlike ways, so their difference includes a change of path.", "Where a top lies below the reactants or the products, the barrier is only the rise to the higher of those."], "doubts": ["The barrier to getting through the layer from the gas has no estimate here, and may be what limits this step."], "notes_on_the_results": {"doubts": ["AlH(CH3)2*, with the layer, moves an atom of the slab by about 2.08 Å, so it doesn't simply lie on the face as that was cut.", "Al(CH3)2*, with the layer, moves an atom of the slab by about 2.05 Å, so it doesn't simply lie on the face as that was cut.", "H*, with the layer, moves an atom of the slab by about 1.78 Å, so it doesn't simply lie on the face as that was cut.", "The top, with the layer, moves an atom of the slab by about 2.06 Å, so it doesn't simply lie on the face as that was cut."]}, "run_times": ["a search for a fragment's layers with the learned potential PET-MAD (108 atoms): 1,717 s on 16 vCPUs (AMD EPYC).", "anneals by molecular dynamics, and relaxations with a learned potential, and not DFT (102 atoms): 121 s on one shared H100.", "relaxations with a learned potential, and not DFT (102 atoms): 2 s on one shared H100.", "rev-vdW-DF2 relaxation of a slab in our DFT code, 5 runs (102 atoms): 93 to 445 s each on 16 vCPUs (AMD EPYC, Intel Xeon).", "rev-vdW-DF2 single point on a slab in our DFT code, with a search for lower electronic states, 4 runs (102 to 112 atoms): 95 to 482 s each on 16 vCPUs (AMD EPYC, Intel Xeon).", "a search for a fragment's poses with the learned potential PET-MAD (98 atoms): 1,267 s on 16 vCPUs (AMD EPYC).", "a search for a step's saddles with the learned potential PET-MAD, 2 runs (98 to 112 atoms): 996 to 2,482 s each on 16 vCPUs (AMD EPYC, Intel Xeon).", "a search for a fragment's poses among spectators with the learned potential PET-MAD (112 atoms): 1,424 s on 16 vCPUs (Intel Xeon).", "rev-vdW-DF2 search for a saddle and its ends in our DFT code, with the learned potential PET-MAD choosing the steps (112 atoms): 6,399 s on 16 vCPUs (Intel Xeon).", "r²SCAN+rVV10 single point on a slab in our DFT code, with a search for lower electronic states, 2 runs (102 to 112 atoms): 214 to 221 s each on 16 vCPUs (AMD EPYC).", "optB88-vdW single point on a slab in our DFT code, with a search for lower electronic states, 2 runs (102 to 112 atoms): 95 to 290 s each on 16 vCPUs (Intel Xeon).", "RPBE single point on a slab in our DFT code, with a search for lower electronic states, 2 runs (102 to 112 atoms): 44 to 75 s each on 16 vCPUs (AMD EPYC).", "rev-vdW-DF2 force constants of an adsorbate by finite differences in our DFT code, 2 runs (112 atoms): 1,006 to 1,215 s each on 16 vCPUs (AMD EPYC, Intel Xeon)."]}